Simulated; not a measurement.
{"step": "Ru(Me-amd)2(CO)2* → Ru(Me-amd)2(CO)* + CO*", "covered_by": "H*, 22 in the cell, or 13.6 a nm²", "abbreviations": {"Me-amd": "N,N'-dimethylacetamidinate, C4H9N2"}, "face": "RuAl(100)", "about": "Part of a network of reactions for the thermal atomic layer deposition of RuAl on itself. The slab was cut from the crystal at rev-vdW-DF2's lattice (a = 2.993 Å), and is 8.8 Å thick, with its lowest 57% of atoms held and Al outermost. In rev-vdW-DF2 it had the lowest surface energy of 8 endings of 5 low-index faces that aren't polar, each in its smallest cell, at chemical potentials midway between those of the film's equilibria with its two neighbouring solids. In rev-vdW-DF2's tests of this slab with Cl, CO and an adatom, a finer k-mesh than the energies' moved an energy of adsorption by up to 0.02 eV (0.9%), a wider cell (where the site was the same) by 0.02 eV (0.9%), and more held layers by 0.02 eV (1.2%), where the percentages are of those energies' mean size.", "method": "Plane-wave PAW DFT in our DFT code. rev-vdW-DF2 made the structures and vibrations, from starts that learned potentials proposed, and r²SCAN+rVV10, optB88-vdW and RPBE are single points on those structures. optB88-vdW is close kin to rev-vdW-DF2, so their agreement shows little. RPBE has no dispersion, so it binds large fragments too weakly, to the slab and to each other. A star marks what is adsorbed. Energies are electronic, with no zero-point energy unless they say so. PET-MAD ran with D3 dispersion. The slab is Al72Ru54, with its lowest 72 atoms held, in a cell of 1.61 nm² by 30 Å, with a dipole correction. Its k-mesh is 2×2 shifted for structures and 3×3 for energies, which are extrapolated from a Gaussian smearing of 0.2 eV. Each energy had a search for lower electronic states. rev-vdW-DF2's also tested for a magnet, and the other methods have spin only where it found one. In a bond or a structure the slab's atoms are marked (s) and the layer's (l), and z is from the slab's highest atom under the layer alone. Atoms count as bonded within 1.22 times the sum of their covalent radii plus 0.1 Å, and hollows of different stacking aren't told apart. Wavenumbers are with the slab held still, so by the reduced mass the stretch of a bond to one of its atoms is too low, by up to about half where that atom is much the lighter. The layer is held still too, so the stretch of a heavy atom's bond to one of its light atoms can be several times too low. The layer's copies are spectators, and whatever the equation names is added to them. Every structure has that same count, which stay whole on the slab but are arranged anew, and its energy is taken against the layer alone, as its own search arranged it, which needn't be the lowest way. What is added can squeeze the spectators into the rest of a small cell, which can cost more than on a wide face at this coverage. Only a metal atom that is added, bare or in a complex, may bond to spectators, and not if one of its ligands is their like. Any other bond to one counts as another species, and so as another step. Whether such a layer would form, or last at a process's temperature, isn't tested here. Each reactant and product is at its lowest found, in a cell of its own with the whole layer. But Ru(Me-amd)2(CO)2* was sought by landing the free molecule, so a lower form may lie behind a barrier. A path may pass through such a form, and the values still count from the given one.", "the_layer_alone_in_rev-vdW-DF2": {"copies_by_their_bonds": {"H to 1 Ru": 13, "H to 1 Al": 9}}, "search": "The learned potential PET-MAD began 18 scans and 40 guesses with the bonds half made, tried tops in 128 further arrangements of the spectators, and refined the lowest. Another search began from a low pose of Ru(Me-amd)2(CO)2* that DFT had relaxed, and DFT also tried pulling that apart. DFT tried only the lowest few paths, and a lower one may exist. Moves between sites, of the spectators too, are taken to be faster than the step.", "known_errors": ["Against 15 barriers of small molecules on Ru, Rh, Ir and NiAl, derived from measurements (three are those of functionals that match molecular beams, one of them RPBE), the mean absolute error was 0.41 eV (46% of the mean size) in rev-vdW-DF2, 0.50 (55%) in r²SCAN+rVV10, 0.35 (39%) in optB88-vdW and 0.16 (18%) in RPBE. On average rev-vdW-DF2 put the 7 from the gas 0.56 eV (77%) too low, the 5 splittings on the surface 0.29 eV (31%) too low and the 3 recombinations 0.28 eV (22%) too high. In rev-vdW-DF2, 29 differences between them of over 0.2 eV (0.87 on average) were 58% off, and 86% had the right sign. So rev-vdW-DF2 missed our pass mark (0.2 eV and 25%, with differences under 50% off and 85% right in sign). RPBE met it. Trends between faces are barely tested. No measured case had a halogen, a precursor or a large ligand, or was on Mo or a silicide.", "In all 26 whole reactions that were checked against tabulated enthalpies (of metal halides, carbonyls and RuO₄), all four methods put the way from the gaseous precursor to the film too far uphill, by a mean 1.6 to 1.9 eV a molecule (47% to 57% of the mean size). Their spread doesn't show this error, and how it's shared among the steps is unknown.", "That check is of clean faces. Among spectators only two values were checked, water's binding among O on Ru and CO's barrier to burning among O on Rh (with 0.44 of a layer, against the measured 0.5), and the mean absolute error was 0.18 eV (20% of the mean size) in rev-vdW-DF2, 0.33 (37%) in r²SCAN+rVV10, 0.18 (21%) in optB88-vdW and 0.27 (30%) in RPBE. These are too few for a pass.", "A lower arrangement may exist. A fragment that is no step's reactant has seldom had such a start.", "Of 161 random states and tops on covered faces, a search twice as long from another seed found one lower by over 0.1 eV for 29 (18%), by 1.12 eV at most, and only a higher one for 25. It found one for 1 of the 2 that had none.", "In 14 random cases with no spin in the narrower cells, VASP's r²SCAN+rVV10 gave the saddles' heights over their two ends within 0.008 eV of this program's on average (1.0% of their mean size), and 0.04 eV at worst."], "outcome": "The top is a saddle that was converged on DFT's forces, with a negative curvature along its mode. DFT relaxations from its two sides gave the structures before and after it. Those could stop at 0.05 eV/Å, so either may be a shelf and no true minimum. The saddle's mode hardly changes the reacting Ru–C distance, so it's mainly another motion, such as a turn, a slide or an approach to the slab.", "top_above_the_reactants_eV": {"covered": {"r²SCAN+rVV10": 1.31, "optB88-vdW": 1.59, "RPBE": 1.6}, "clean": {"rev-vdW-DF2": 0.93, "r²SCAN+rVV10": 0.84, "optB88-vdW": 0.99, "RPBE": 1.03}}, "top_above_the_free_molecule_eV": {"covered": {"r²SCAN+rVV10": -2.43, "optB88-vdW": -2.21, "RPBE": 0.69, "signs": "differ, but only by RPBE's"}, "clean": {"rev-vdW-DF2": -1.26, "r²SCAN+rVV10": -1.4, "optB88-vdW": -1.44, "RPBE": 0.96}}, "rise_of_the_top_from_the_clean_face_eV": {"r²SCAN+rVV10": -1.03, "optB88-vdW": -0.77, "RPBE": -0.27, "signs": "agree"}, "entrance": "PET-MAD pressed the molecule through the layer onto the slab and lifted it off in several ways, and DFT relaxed only the highest point of the lowest one or two, with the height of its centre held and springs that keep its bonds from stretching far, which can raise it. A point whose layer then moved by over 0.8 Å is passed over, so the easiest way in may be lower. It lay 3.5 Å from the slab, and at -0.60 eV against the free molecule in rev-vdW-DF2. So no clear barrier over the gas was seen, but the potential may hide one further in.", "rates": {"about": "By transition-state theory, at kT/h over the highest in free energy of the top and the two sides, with no tunnelling, diffusion or count of equivalent paths. Where two fragments meet, a constant is per site, and is to be multiplied by both coverages. The adsorbate's atoms vibrate harmonically on a rigid slab, with imaginary modes and those under 50 cm⁻¹ raised to that, which understates the entropy of what is loosely bound. They leave out the layer's own vibrations and the entropy of its arrangements. The products apart have no energy here, so no rise to them is counted.", "°C": [200, 300, 400], "forward": {"rev-vdW-DF2_zero_point_change_to_the_top_eV": -0.04, "rev-vdW-DF2_prefactor_over_the_top_at_300_°C_per_s": "3.8e+12", "log10_rate_constant_per_s": {"rev-vdW-DF2": [-2.7, 0.0, 1.9], "r²SCAN+rVV10": [-1.0, 1.4, 3.1], "optB88-vdW": [-4.0, -1.1, 1.0], "RPBE": [-4.1, -1.2, 0.9], "range": [3.1, 2.6, 2.2], "range_without_RPBE": [3.0, 2.5, 2.1]}}, "from_the_gas": {"about": "Of an ideal gas that is trapped at every collision, and then either leaves or takes this step, on 15 sites a nm². It assumes a free way to where the path begins, which may be a ready hole in the layer, so the real chance may be orders of magnitude lower.", "collisions_per_site_and_s_at_10_Pa": [4500.0, 4100.0, 3700.0], "log10_chance_per_collision_if_the_way_in_is_free": {"rev-vdW-DF2": [0.0, 0.0, 0.0], "r²SCAN+rVV10": [0.0, 0.0, 0.0], "optB88-vdW": [0.0, 0.0, 0.0], "RPBE": [-17.8, -16.5, -15.6], "range": [17.8, 16.5, 15.6], "range_without_RPBE": [0.0, 0.0, 0.0]}}}, "in_rev-vdW-DF2": {"apart": {"Ru(Me-amd)2(CO)2*": "Ru to 1 Al; N to 1 Al; C to 1 Al (×2); O to 1 Al (×2)"}, "along_the_path": {"before": {"eV_against_the_top_on_the_structures_mesh": -0.38, "parting_Ru1–C34_Å": 2.3, "bonded": "Ru to 1 Al; N to 1 Al; O to 1 Al; C to 3 Al; O to 2 Al"}, "top": {"eV_against_the_top_on_the_structures_mesh": 0.0, "parting_Ru1–C34_Å": 3.29, "bonded": "Ru to 1 Al; N to 1 Al; O to 1 Al; C to 4 Al and 1 Ru; O to 2 Al"}, "after": {"eV_against_the_top_on_the_structures_mesh": -1.02, "parting_Ru1–C34_Å": 3.15, "bonded": "Ru to 1 Al; N to 1 Al (×2); O to 1 Al; C to 4 Al and 1 Ru; O to 2 Al"}}, "at_the_top": {"bonds_to_the_slab_Å": {"Ru1–Al(s)": [2.58], "N27–Al(s)": [2.02], "O33–Al(s)": [1.94], "C34–Al(s)": [1.96, 2.12, 2.26, 2.37], "C34–Ru(s)": [2.14], "O35–Al(s)": [1.98, 2.02]}, "own_bonds_Å": {"C2–N6": 1.45, "N6–C7": 1.33, "C7–C8": 1.5, "Ru1–N12": 2.19, "C7–N12": 1.34, "N12–C13": 1.44, "Ru1–N21": 2.45, "N21–C22": 1.32, "C22–C23": 1.5, "Ru1–N27": 2.22, "C22–N27": 1.4, "N27–C28": 1.48, "Ru1–C32": 1.75, "C32–O33": 1.24, "C34–O35": 1.41}, "bader_charge_e": -3.38, "bader_charges_e": {"Ru1": 0.6, "C2": 0.37, "N6": -1.11, "C7": 1.03, "C8": 0.01, "N12": -1.13, "C13": 0.37, "C17": 0.3, "N21": -1.2, "C22": 0.93, "C23": -0.0, "N27": -1.27, "C28": 0.32, "C32": 0.54, "O33": -1.32, "C34": -0.88, "O35": -1.32}, "work_function_eV": {"the_layer_alone": 5.13, "with_it": 3.76}, "wavenumbers_cm-1": "87i 37 43 57 60 68 82 92 100 117 122 132 145 153 160 163 176 180 205 219 229 245 254 258 279 281 294 304 336 339 366 369 378 403 409 502 514 535 539 543 549 554 566 588 638 771 789 919 933 946 988 1004 1005 1051 1072 1073 1078 1089 1094 1104 1108 1128 1130 1189 1276 1342 1345 1377 1387 1389 1392 1407 1414 1415 1418 1424 1433 1437 1437 1441 1447 1449 1454 1486 1515 1542 1610 2861 2909 2912 2914 2921 2946 2951 2975 2976 2977 2994 3000 3002 3011 3015 3019 3040 3051", "to_the_nearest_spectators_Å": ["H18–H(l) 2.17", "O35–H(l) 2.35", "H20–H(l) 2.46"]}}, "run_times": ["a search for a fragment's layers with the learned potential PET-MAD (164 atoms): 2,407 s on 16 vCPUs (Intel Xeon).", "anneals by molecular dynamics, and relaxations with a learned potential, and not DFT (148 atoms): 83 s on one shared H100.", "relaxations with a learned potential, and not DFT (148 atoms): 1 s on one shared H100.", "rev-vdW-DF2 relaxation of a slab in our DFT code, 4 runs (148 atoms): 71 to 135 s each on 16 vCPUs (AMD EPYC, Intel Xeon).", "rev-vdW-DF2 single point on a slab in our DFT code, with a search for lower electronic states, 4 runs (148 to 183 atoms): 125 to 348 s each on 16 vCPUs (AMD EPYC, Intel Xeon).", "a search for a fragment's poses with the learned potential PET-MAD (161 atoms): 1,604 s on 16 vCPUs (AMD EPYC).", "a search for a step's saddles with the learned potential PET-MAD, 3 runs (161 to 183 atoms): 4,193 to 16,153 s each on 16 vCPUs (AMD EPYC, Intel Xeon).", "a search for a fragment's poses among spectators with the learned potential PET-MAD (183 atoms): 2,021 s on 16 vCPUs (AMD EPYC).", "rev-vdW-DF2 search for a saddle and its ends in our DFT code, with the learned potential PET-MAD choosing the steps, 3 runs (183 atoms): 1,486 to 13,020 s each on 16 vCPUs (Intel Xeon).", "r²SCAN+rVV10 single point on a slab in our DFT code, with a search for lower electronic states, 2 runs (148 to 183 atoms): 251 to 292 s each on 16 vCPUs (AMD EPYC).", "optB88-vdW single point on a slab in our DFT code, with a search for lower electronic states, 2 runs (148 to 183 atoms): 82 to 183 s each on 16 vCPUs (AMD EPYC, Intel Xeon).", "RPBE single point on a slab in our DFT code, with a search for lower electronic states, 2 runs (148 to 183 atoms): 68 to 128 s each on 16 vCPUs (AMD EPYC, Intel Xeon).", "rev-vdW-DF2 force constants of an adsorbate by finite differences in our DFT code, 6 runs (183 atoms): 848 to 1,715 s each on 16 vCPUs (AMD EPYC, Intel Xeon)."]}